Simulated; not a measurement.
{"series": "Ions by the loss of L from CuCpL (L neutral), in the gas", "what_changes": "the ligand L", "about": "These values are gathered from the members' own records, and the series may have further members that aren't given here. A pair of members is compared in the methods that have both. The methods disagree on it if two put it in opposite orders, each by more than any stated margin, and it's otherwise too close to tell if one is within that margin. Signs are counted likewise. A percentage is null where the mean size is within the margin. Agreement between methods doesn't show that they're right.", "quantities": [{"quantity": "the threshold at 0 K of dissociative ionisation, in eV", "methods_and_checks": ["A threshold is the least energy that an electron has to bring for the parts at rest, with no barrier or resonance calculated, and a negative one means that the step gives out energy. Single points in PySCF, in a triple-zeta basis with diffuse functions (quadruple zeta for CCSD(T)), on ωB97X-D3(BJ) structures, with a shared spin–orbit shift and, unless the value is vertical, zero-point energy. A member may never have been made. Each ion has the lowest form that any start reached. Other isomers weren't searched for, and may lie lower. The check that follows covers only the members that are marked as within it. On 16 measured thresholds of dissociative ionisation (of halomethanes, three hydrides and three carbonyls), ωB97M-V is off by a mean of 0.25 eV (2.1%), which passes the limit of 3% that was set beforehand, as do its trends."], "members": [{"member": "e⁻ + CuCp(C2H4) → CuCp⁺ + C2H4 + 2 e⁻ (L = C2H4, ethylene)", "note": "ωB97M-V is 0.41 eV from CCSD(T) for this value, so the main value is unsure.", "ωB97M-V": 9.14, "PBE0-D3(BJ)": 9.26, "r²SCAN-D4": 9.58, "B2GP-PLYP-D3(BJ)": 9.49, "CCSD(T)": 9.54}, {"member": "e⁻ + CuCp(C2Me2) → CuCp⁺ + MeC≡CMe + 2 e⁻ (L = C2Me2, 2-butyne)", "ωB97M-V": 9.08, "PBE0-D3(BJ)": 9.19, "r²SCAN-D4": 9.48, "B2GP-PLYP-D3(BJ)": 9.42}, {"member": "e⁻ + CuCp(CO) → CuCp⁺ + CO + 2 e⁻ (L = CO, carbonyl)", "note": "ωB97M-V is 0.44 eV from CCSD(T) for this value, so the main value is unsure.", "ωB97M-V": 9.28, "PBE0-D3(BJ)": 9.52, "r²SCAN-D4": 9.96, "B2GP-PLYP-D3(BJ)": 9.79, "CCSD(T)": 9.72}, {"member": "e⁻ + CuCp(N2) → CuCp⁺ + N2 + 2 e⁻ (L = N2, dinitrogen)", "note": "ωB97M-V is 0.42 eV from CCSD(T) for this value, so the main value is unsure.", "ωB97M-V": 8.44, "PBE0-D3(BJ)": 8.61, "r²SCAN-D4": 8.95, "B2GP-PLYP-D3(BJ)": 8.81, "CCSD(T)": 8.86}, {"member": "e⁻ + CuCp(CNMe) → CuCp⁺ + CNMe + 2 e⁻ (L = CNMe, methyl isocyanide)", "ωB97M-V": 9.52, "PBE0-D3(BJ)": 9.7, "r²SCAN-D4": 10.05, "B2GP-PLYP-D3(BJ)": 9.97}, {"member": "e⁻ + CuCp(PF3) → CuCp⁺ + PF3 + 2 e⁻ (L = PF3, trifluorophosphine)", "ωB97M-V": 9.24, "PBE0-D3(BJ)": 9.38, "r²SCAN-D4": 9.73, "B2GP-PLYP-D3(BJ)": 9.69}, {"member": "e⁻ + CuCp(PH3) → CuCp⁺ + PH3 + 2 e⁻ (L = PH3, phosphine)", "ωB97M-V": 9.17, "PBE0-D3(BJ)": 9.27, "r²SCAN-D4": 9.52, "B2GP-PLYP-D3(BJ)": 9.55, "CCSD(T)": 9.51}, {"member": "e⁻ + CuCp(PMe3) → CuCp⁺ + PMe3 + 2 e⁻ (L = PMe3, trimethylphosphine)", "ωB97M-V": 9.64, "PBE0-D3(BJ)": 9.74, "r²SCAN-D4": 9.99, "B2GP-PLYP-D3(BJ)": 10.03}, {"member": "e⁻ + CuCp(NH3) → CuCp⁺ + NH3 + 2 e⁻ (L = NH3, ammine)", "ωB97M-V": 8.92, "PBE0-D3(BJ)": 8.9, "r²SCAN-D4": 9.01, "B2GP-PLYP-D3(BJ)": 9.11, "CCSD(T)": 9.21}, {"member": "e⁻ + CuCp(NMe3) → CuCp⁺ + NMe3 + 2 e⁻ (L = NMe3, trimethylamine)", "ωB97M-V": 9.03, "PBE0-D3(BJ)": 8.98, "r²SCAN-D4": 9.13, "B2GP-PLYP-D3(BJ)": 9.27}, {"member": "e⁻ + CuCp(py) → CuCp⁺ + pyridine + 2 e⁻ (L = py, pyridine)", "ωB97M-V": 9.04, "PBE0-D3(BJ)": 9.08, "r²SCAN-D4": 9.31, "B2GP-PLYP-D3(BJ)": 9.32}, {"member": "e⁻ + CuCp(NCMe) → CuCp⁺ + MeCN + 2 e⁻ (L = NCMe, acetonitrile)", "ωB97M-V": 8.91, "PBE0-D3(BJ)": 9.01, "r²SCAN-D4": 9.25, "B2GP-PLYP-D3(BJ)": 9.22}, {"member": "e⁻ + CuCp(OH2) → CuCp⁺ + H2O + 2 e⁻ (L = OH2, aqua)", "ωB97M-V": 8.35, "PBE0-D3(BJ)": 8.28, "r²SCAN-D4": 8.37, "B2GP-PLYP-D3(BJ)": 8.47, "CCSD(T)": 8.58}, {"member": "e⁻ + CuCp(thf) → CuCp⁺ + THF + 2 e⁻ (L = thf, tetrahydrofuran)", "ωB97M-V": 8.56, "PBE0-D3(BJ)": 8.52, "r²SCAN-D4": 8.65, "B2GP-PLYP-D3(BJ)": 8.78}, {"member": "e⁻ + CuCp(SMe2) → CuCp⁺ + Me2S + 2 e⁻ (L = SMe2, dimethyl sulfide)", "ωB97M-V": 9.06, "PBE0-D3(BJ)": 9.12, "r²SCAN-D4": 9.31, "B2GP-PLYP-D3(BJ)": 9.34}], "agreement": {"margin": 0.05, "all methods": {"on_each_member's_sign": {"agree": 15, "disagree": 0}, "on_each_pair's_order": {"agree": 91, "disagree": 4, "too_close_to_tell": 10}}, "PBE0-D3(BJ) against ωB97M-V": {"on_each_member's_sign": {"agree": 15, "disagree": 0}, "on_each_pair's_order": {"agree": 93, "disagree": 1, "too_close_to_tell": 11}, "mean_difference": 0.0787, "mean_absolute_difference_as_percent_of_the_mean_size": 1.1, "mean_absolute_difference_in_changes_between_members_as_percent_of_their_mean_size": 26.0}, "r²SCAN-D4 against ωB97M-V": {"on_each_member's_sign": {"agree": 15, "disagree": 0}, "on_each_pair's_order": {"agree": 91, "disagree": 3, "too_close_to_tell": 11}, "mean_difference": 0.327, "mean_absolute_difference_as_percent_of_the_mean_size": 3.6, "mean_absolute_difference_in_changes_between_members_as_percent_of_their_mean_size": 54.9}, "B2GP-PLYP-D3(BJ) against ωB97M-V": {"on_each_member's_sign": {"agree": 15, "disagree": 0}, "on_each_pair's_order": {"agree": 94, "disagree": 0, "too_close_to_tell": 11}, "mean_difference": 0.325, "mean_absolute_difference_as_percent_of_the_mean_size": 3.6, "mean_absolute_difference_in_changes_between_members_as_percent_of_their_mean_size": 30.6}, "CCSD(T) against ωB97M-V": {"on_each_member's_sign": {"agree": 6, "disagree": 0}, "on_each_pair's_order": {"agree": 14, "disagree": 0, "too_close_to_tell": 1}, "mean_difference": 0.353, "mean_absolute_difference_as_percent_of_the_mean_size": 4.0, "mean_absolute_difference_in_changes_between_members_as_percent_of_their_mean_size": 21.2}}}, {"quantity": "the threshold at 0 K of dissociative attachment, with the electron on what remains, in eV", "methods_and_checks": ["A threshold is the least energy that an electron has to bring for the parts at rest, with no barrier or resonance calculated, and a negative one means that the step gives out energy. Single points in PySCF, in a triple-zeta basis with diffuse functions (quadruple zeta for CCSD(T)), on ωB97X-D3(BJ) structures, with a shared spin–orbit shift and, unless the value is vertical, zero-point energy. A member may never have been made. Each ion has the lowest form that any start reached. Other isomers weren't searched for, and may lie lower. Thresholds of attachment aren't checked against measurements."], "members": [{"member": "e⁻ + CuCp(C2H4) → CuCp⁻ + C2H4 (L = C2H4, ethylene)", "note": "CuCp⁻ keeps 1 imaginary mode, of up to 67i cm⁻¹, which pushing the atoms that way didn't remove.", "ωB97M-V": 0.9, "PBE0-D3(BJ)": 0.96, "r²SCAN-D4": 1.17, "B2GP-PLYP-D3(BJ)": 1.1, "CCSD(T)": 1.15}, {"member": "e⁻ + CuCp(C2Me2) → CuCp⁻ + MeC≡CMe (L = C2Me2, 2-butyne)", "note": "CuCp⁻ keeps 1 imaginary mode, of up to 67i cm⁻¹, which pushing the atoms that way didn't remove.", "ωB97M-V": 0.85, "PBE0-D3(BJ)": 0.88, "r²SCAN-D4": 1.07, "B2GP-PLYP-D3(BJ)": 1.03}, {"member": "e⁻ + CuCp(CO) → CuCp⁻ + CO (L = CO, carbonyl)", "note": "CuCp⁻ keeps 1 imaginary mode, of up to 67i cm⁻¹, which pushing the atoms that way didn't remove.", "ωB97M-V": 1.04, "PBE0-D3(BJ)": 1.21, "r²SCAN-D4": 1.55, "B2GP-PLYP-D3(BJ)": 1.4, "CCSD(T)": 1.33}, {"member": "e⁻ + CuCp(N2) → CuCp⁻ + N2 (L = N2, dinitrogen)", "note": "CuCp⁻ keeps 1 imaginary mode, of up to 67i cm⁻¹, which pushing the atoms that way didn't remove.", "ωB97M-V": 0.21, "PBE0-D3(BJ)": 0.3, "r²SCAN-D4": 0.54, "B2GP-PLYP-D3(BJ)": 0.42, "CCSD(T)": 0.47}, {"member": "e⁻ + CuCp(CNMe) → CuCp⁻ + CNMe (L = CNMe, methyl isocyanide)", "note": "CuCp⁻ keeps 1 imaginary mode, of up to 67i cm⁻¹, which pushing the atoms that way didn't remove.", "ωB97M-V": 1.29, "PBE0-D3(BJ)": 1.39, "r²SCAN-D4": 1.64, "B2GP-PLYP-D3(BJ)": 1.58}, {"member": "e⁻ + CuCp(PF3) → CuCp⁻ + PF3 (L = PF3, trifluorophosphine)", "note": "CuCp⁻ keeps 1 imaginary mode, of up to 67i cm⁻¹, which pushing the atoms that way didn't remove.", "ωB97M-V": 1.0, "PBE0-D3(BJ)": 1.07, "r²SCAN-D4": 1.33, "B2GP-PLYP-D3(BJ)": 1.3}, {"member": "e⁻ + CuCp(PH3) → CuCp⁻ + PH3 (L = PH3, phosphine)", "note": "CuCp⁻ keeps 1 imaginary mode, of up to 67i cm⁻¹, which pushing the atoms that way didn't remove.", "ωB97M-V": 0.93, "PBE0-D3(BJ)": 0.96, "r²SCAN-D4": 1.11, "B2GP-PLYP-D3(BJ)": 1.16, "CCSD(T)": 1.12}, {"member": "e⁻ + CuCp(PMe3) → CuCp⁻ + PMe3 (L = PMe3, trimethylphosphine)", "note": "CuCp⁻ keeps 1 imaginary mode, of up to 67i cm⁻¹, which pushing the atoms that way didn't remove.", "ωB97M-V": 1.41, "PBE0-D3(BJ)": 1.43, "r²SCAN-D4": 1.58, "B2GP-PLYP-D3(BJ)": 1.64}, {"member": "e⁻ + CuCp(NH3) → CuCp⁻ + NH3 (L = NH3, ammine)", "note": "CuCp⁻ keeps 1 imaginary mode, of up to 67i cm⁻¹, which pushing the atoms that way didn't remove.", "ωB97M-V": 0.69, "PBE0-D3(BJ)": 0.59, "r²SCAN-D4": 0.6, "B2GP-PLYP-D3(BJ)": 0.72, "CCSD(T)": 0.82}, {"member": "e⁻ + CuCp(NMe3) → CuCp⁻ + NMe3 (L = NMe3, trimethylamine)", "note": "CuCp⁻ keeps 1 imaginary mode, of up to 67i cm⁻¹, which pushing the atoms that way didn't remove.", "ωB97M-V": 0.79, "PBE0-D3(BJ)": 0.67, "r²SCAN-D4": 0.73, "B2GP-PLYP-D3(BJ)": 0.88}, {"member": "e⁻ + CuCp(py) → CuCp⁻ + pyridine (L = py, pyridine)", "note": "CuCp⁻ keeps 1 imaginary mode, of up to 67i cm⁻¹, which pushing the atoms that way didn't remove.", "ωB97M-V": 0.8, "PBE0-D3(BJ)": 0.77, "r²SCAN-D4": 0.9, "B2GP-PLYP-D3(BJ)": 0.93}, {"member": "e⁻ + CuCp(NCMe) → CuCp⁻ + MeCN (L = NCMe, acetonitrile)", "note": "CuCp⁻ keeps 1 imaginary mode, of up to 67i cm⁻¹, which pushing the atoms that way didn't remove.", "ωB97M-V": 0.67, "PBE0-D3(BJ)": 0.7, "r²SCAN-D4": 0.85, "B2GP-PLYP-D3(BJ)": 0.84}, {"member": "e⁻ + CuCp(OH2) → CuCp⁻ + H2O (L = OH2, aqua)", "note": "CuCp⁻ keeps 1 imaginary mode, of up to 67i cm⁻¹, which pushing the atoms that way didn't remove.", "ωB97M-V": 0.11, "PBE0-D3(BJ)": -0.03, "r²SCAN-D4": -0.03, "B2GP-PLYP-D3(BJ)": 0.08, "CCSD(T)": 0.18}, {"member": "e⁻ + CuCp(thf) → CuCp⁻ + THF (L = thf, tetrahydrofuran)", "note": "CuCp⁻ keeps 1 imaginary mode, of up to 67i cm⁻¹, which pushing the atoms that way didn't remove.", "ωB97M-V": 0.33, "PBE0-D3(BJ)": 0.21, "r²SCAN-D4": 0.25, "B2GP-PLYP-D3(BJ)": 0.39}, {"member": "e⁻ + CuCp(SMe2) → CuCp⁻ + Me2S (L = SMe2, dimethyl sulfide)", "note": "CuCp⁻ keeps 1 imaginary mode, of up to 67i cm⁻¹, which pushing the atoms that way didn't remove.", "ωB97M-V": 0.82, "PBE0-D3(BJ)": 0.81, "r²SCAN-D4": 0.91, "B2GP-PLYP-D3(BJ)": 0.95}], "agreement": {"margin": 0.05, "all methods": {"on_each_member's_sign": {"agree": 14, "disagree": 0, "too_close_to_tell": 1}, "on_each_pair's_order": {"agree": 90, "disagree": 4, "too_close_to_tell": 11}}, "PBE0-D3(BJ) against ωB97M-V": {"on_each_member's_sign": {"agree": 14, "disagree": 0, "too_close_to_tell": 1}, "on_each_pair's_order": {"agree": 93, "disagree": 1, "too_close_to_tell": 11}, "mean_difference": 0.00533, "mean_absolute_difference_as_percent_of_the_mean_size": 9.5, "mean_absolute_difference_in_changes_between_members_as_percent_of_their_mean_size": 26.0}, "r²SCAN-D4 against ωB97M-V": {"on_each_member's_sign": {"agree": 14, "disagree": 0, "too_close_to_tell": 1}, "on_each_pair's_order": {"agree": 90, "disagree": 3, "too_close_to_tell": 12}, "mean_difference": 0.157, "mean_absolute_difference_as_percent_of_the_mean_size": 26.2, "mean_absolute_difference_in_changes_between_members_as_percent_of_their_mean_size": 54.1}, "B2GP-PLYP-D3(BJ) against ωB97M-V": {"on_each_member's_sign": {"agree": 15, "disagree": 0}, "on_each_pair's_order": {"agree": 94, "disagree": 0, "too_close_to_tell": 11}, "mean_difference": 0.172, "mean_absolute_difference_as_percent_of_the_mean_size": 22.3, "mean_absolute_difference_in_changes_between_members_as_percent_of_their_mean_size": 30.6}, "CCSD(T) against ωB97M-V": {"on_each_member's_sign": {"agree": 6, "disagree": 0}, "on_each_pair's_order": {"agree": 14, "disagree": 0, "too_close_to_tell": 1}, "mean_difference": 0.198, "mean_absolute_difference_as_percent_of_the_mean_size": 30.7, "mean_absolute_difference_in_changes_between_members_as_percent_of_their_mean_size": 22.1}}}, {"quantity": "the threshold at 0 K of dissociative attachment, with the electron on what is lost, in eV", "methods_and_checks": ["A threshold is the least energy that an electron has to bring for the parts at rest, with no barrier or resonance calculated, and a negative one means that the step gives out energy. Single points in PySCF, in a triple-zeta basis with diffuse functions (quadruple zeta for CCSD(T)), on ωB97X-D3(BJ) structures, with a shared spin–orbit shift and, unless the value is vertical, zero-point energy. A member may never have been made. Each ion has the lowest form that any start reached. Other isomers weren't searched for, and may lie lower. Thresholds of attachment aren't checked against measurements."], "members": [{"member": "e⁻ + CuCp(CNMe) → CuCp + CNMe⁻ (as loosely held pieces) (L = CNMe, methyl isocyanide)", "note": "CNMe⁻ has 1 stretched or broken N–C bond (3.40 Å). Without the long bond, its pieces are CN (Hirshfeld charge -0.92) and CH3 (Hirshfeld charge -0.08). So this value isn't comparable with an intact ion's. ωB97M-V lies 0.30 eV outside the other functionals' range for this value, so the main value is unsure. In smaller compounds of transition metals where it did so, CCSD(T) usually lay towards the others.", "ωB97M-V": 2.24, "PBE0-D3(BJ)": 2.58, "r²SCAN-D4": 2.8, "B2GP-PLYP-D3(BJ)": 2.54}, {"member": "e⁻ + CuCp(PF3) → CuCp + PF3⁻ (L = PF3, trifluorophosphine)", "ωB97M-V": 2.09, "PBE0-D3(BJ)": 2.15, "r²SCAN-D4": 2.56, "B2GP-PLYP-D3(BJ)": 2.43}], "agreement": {"margin": 0.05, "all methods": {"on_each_member's_sign": {"agree": 2, "disagree": 0}, "on_each_pair's_order": {"agree": 1, "disagree": 0}}, "PBE0-D3(BJ) against ωB97M-V": {"on_each_member's_sign": {"agree": 2, "disagree": 0}, "on_each_pair's_order": {"agree": 1, "disagree": 0}, "mean_difference": 0.2, "mean_absolute_difference_as_percent_of_the_mean_size": 9.2, "mean_absolute_difference_in_changes_between_members_as_percent_of_their_mean_size": 186.7}, "r²SCAN-D4 against ωB97M-V": {"on_each_member's_sign": {"agree": 2, "disagree": 0}, "on_each_pair's_order": {"agree": 1, "disagree": 0}, "mean_difference": 0.515, "mean_absolute_difference_as_percent_of_the_mean_size": 23.8, "mean_absolute_difference_in_changes_between_members_as_percent_of_their_mean_size": 60.0}, "B2GP-PLYP-D3(BJ) against ωB97M-V": {"on_each_member's_sign": {"agree": 2, "disagree": 0}, "on_each_pair's_order": {"agree": 1, "disagree": 0}, "mean_difference": 0.32, "mean_absolute_difference_as_percent_of_the_mean_size": 14.8, "mean_absolute_difference_in_changes_between_members_as_percent_of_their_mean_size": 26.7}}}]}